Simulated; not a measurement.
{"step": "Co(tmeda)(CH3)Cl* + H* → Co(tmeda)Cl* + CH4*", "abbreviations": {"tmeda": "tetramethylethylenediamine, C6H16N2"}, "face": "Co(0001)", "about": "Part of a network of reactions for the thermal atomic layer deposition of Co on itself. The slab was cut from the crystal at rev-vdW-DF2's lattice (a = 2.478, c = 4.003 Å), and is 6.0 Å thick, with its lowest 50% of atoms held. It's a magnet in rev-vdW-DF2, with up to 1.7 μB on an atom, and the learned potentials that proposed its structures take no spin. In rev-vdW-DF2's tests of this slab with Cl, CO and an adatom, a finer k-mesh than the energies' moved an energy of adsorption by up to 0.02 eV (1.2%), a wider cell (where the site was the same) by 0.01 eV (0.7%), and more held layers by 0.02 eV (0.9%), where the percentages are of those energies' mean size. r²SCAN+rVV10 makes the clean slab a stronger magnet than rev-vdW-DF2 does (1.80 μB an atom against 1.67), and can stand apart on it: counted from CH₄ and H₂, it puts a C atom 0.67 eV higher, against at most 0.13 on the pure metals without spin.", "method": "Plane-wave PAW DFT in our DFT code. rev-vdW-DF2 made the structures and vibrations, from starts that learned potentials proposed, and r²SCAN+rVV10, optB88-vdW and RPBE are single points on those structures. optB88-vdW is close kin to rev-vdW-DF2, so their agreement shows little, and RPBE has no dispersion, so it binds large fragments too weakly. A star marks what is adsorbed. Each fragment is alone in its cell on a clean face, where a film that grows is crowded and rough. Energies are electronic, with no zero-point energy unless they say so. The slab is Co100, with its lowest 50 atoms held, in a cell of 1.33 nm² by 25 Å, with a dipole correction. Its k-mesh is 2×2 shifted for structures and 2×2 shifted for energies, which are extrapolated from a Gaussian smearing of 0.2 eV. Each energy had a search for lower electronic states. rev-vdW-DF2's also tested for a magnet, and the other methods have spin only where it found one. Wavenumbers are with the slab held still, so by the reduced mass the stretch of a bond to one of its atoms is too low, by up to about half where that atom is much the lighter. Reactants and products are each at their lowest found, and apart, from runs that aren't among those timed here. Atoms count as bonded within 1.22 times the sum of their covalent radii plus 0.1 Å, and hollows of different stacking aren't told apart.", "search": "The learned potential PET-MAD began 36 scans and 80 guesses with the bonds half made, and refined the lowest, which it also tried at 24 other places. Another learned potential climbed from 32 copies of the lowest tops. A second search began from a low pose of Co(tmeda)(CH3)Cl* that DFT had relaxed. DFT tried 4 of the lowest paths, and a lower one may exist. Moves between sites and conformers are taken to be faster than the step. One calculator jumped between all these structures, which is the likely cause of any warning on its trajectory's energy.", "known_errors": ["Against 15 barriers of small molecules on Ru, Rh, Ir and NiAl, derived from measurements (three are those of functionals that match molecular beams, one of them RPBE), the mean absolute error was 0.41 eV (46% of the mean size) in rev-vdW-DF2, 0.50 (55%) in r²SCAN+rVV10, 0.35 (39%) in optB88-vdW and 0.16 (18%) in RPBE. On average rev-vdW-DF2 put the 7 from the gas 0.56 eV (77%) too low, the 5 splittings on the surface 0.29 eV (31%) too low and the 3 recombinations 0.28 eV (22%) too high. In rev-vdW-DF2, 29 differences between them of over 0.2 eV (0.87 on average) were 58% off, and 86% had the right sign. So rev-vdW-DF2 missed our pass mark (0.2 eV and 25%, with differences under 50% off and 85% right in sign). RPBE met it. Trends between faces are barely tested. No measured case had a halogen, a precursor or a large ligand, or was on Mo or a silicide.", "In all 26 whole reactions that were checked against tabulated enthalpies (of metal halides, carbonyls and RuO₄), all four methods put the way from the gaseous precursor to the film too far uphill, by a mean 1.6 to 1.9 eV a molecule (47% to 57% of the mean size). Their spread doesn't show this error, and how it's shared among the steps is unknown.", "A random 162 steps were searched again on PET-MAD alone, about three times as hard and from another seed. In rev-vdW-DF2 its top was over 0.1 eV lower (about 14% of a typical barrier) in 24, and that much higher in 11. Only 10 of the lower ones were converged saddles that lead to the products, and those were at most 0.5 eV lower.", "As a test of the program alone, VASP made r²SCAN+rVV10 single points on the same structures for 1099 steps of smaller fragments without spin. Its barriers differed from our DFT code's by a mean 0.004 eV (0.6% of their mean size), and by at most 0.03."], "outcome": "On the lowest proposed path DFT couldn't converge this step's saddle, so the barrier is only an estimate, which may be too high or too low. The top is no stationary point: DFT relaxed it with its reacting coordinates held where PET-MAD's path was highest, and with springs on any other bond within the adsorbate that was about to part. Its distances from the slab were held too, as a first relaxation slid away from that point or was otherwise unsound. ", "reaction_energy_eV": {"rev-vdW-DF2": -0.46, "r²SCAN+rVV10": -0.26, "optB88-vdW": -0.56, "RPBE": -1.14, "range": "0.88 eV, 145% of their mean size (0.30 eV without RPBE)", "signs": "agree"}, "in_rev-vdW-DF2": {"apart": {"Co(tmeda)(CH3)Cl*": "Co to 3 Co; C to 1 Co; Cl to 3 Co", "H*": "H to 3 Co", "Co(tmeda)Cl*": "Co to 3 Co; Cl to 1 Co", "CH4*": "no bond to the slab"}, "at_the_top": {"bonds_to_the_slab_Å": {"Co1–Co(s)": [2.5, 2.71], "H24–Co(s)": [1.82], "Cl30–Co(s)": [2.27, 2.31, 2.35]}, "own_bonds_Å": {"Co1–C2": 2.14, "Co1–N10": 2.25, "C6–N10": 1.48, "N10–C11": 1.47, "C15–C18": 1.52, "Co1–N21": 2.12, "C18–N21": 1.48, "N21–C22": 1.47, "N21–C26": 1.48, "Co1–Cl30": 2.48, "Co1–H31": 1.7, "C2–H31": 1.3}, "bader_charge_e": -0.03, "bader_charges_e": {"Co1": 0.62, "C2": -0.17, "C6": 0.3, "N10": -0.94, "C11": 0.29, "C15": 0.29, "C18": 0.28, "N21": -0.95, "C22": 0.21, "C26": 0.31, "Cl30": -0.57}, "work_function_eV": {"clean": 5.22, "with_it": 3.15}, "d_band_centre_of_the_bonded_atoms_when_clean_eV": -1.39, "moment_of_the_cell_μB": {"clean": 165.6, "with_it": 166.61}, "largest_move_of_a_slab_atom_Å": 0.12, "wavenumbers_cm-1": "176i 49 53 73 87 91 102 123 139 150 159 175 182 201 220 226 236 239 266 278 283 323 334 347 393 414 443 445 455 469 484 499 581 759 780 907 936 966 983 989 1014 1042 1055 1063 1066 1097 1120 1132 1149 1181 1201 1215 1217 1256 1275 1302 1336 1360 1365 1369 1388 1403 1404 1408 1415 1418 1421 1442 1443 1449 1457 1463 1502 1516 2507 2832 2846 2874 2881 2887 2890 2893 2896 2924 2941 2984 2988 2993 3007 3017 3035 3035 3063"}}, "notes": ["Whatever has over nine atoms other than H is in a wider cell than the rest. Each energy is taken against its own cell's clean slab.", "Past the top further bonds part, to give Co(tmeda)* + CH4* + Cl*, so the path doesn't end at the equation's products, and any backward rate follows only from detailed balance."], "doubts": ["Some of these results are doubtful; see the notes after them."], "notes_on_the_results": {"doubts": ["Co(tmeda)Cl* has a pose 0.29 eV lower in rev-vdW-DF2 that counts as broken, though its Co–Cl distance is only 2.90 Å, so its energy depends on where a bond is taken to end."]}, "run_times": ["a search for a fragment's poses with the learned potential PET-MAD (130 atoms): 1,672 s on 16 vCPUs (Intel Xeon).", "a search for a step's saddles with the learned potential PET-MAD, 2 runs (131 atoms): 2,054 to 8,078 s each on 16 vCPUs (AMD EPYC).", "rev-vdW-DF2 search for a saddle and its ends in our DFT code, with the learned potential PET-MAD choosing the steps, 2 runs (131 atoms): 13,779 to 37,888 s each on 16 vCPUs (Intel Xeon).", "rev-vdW-DF2 relaxation of a slab in our DFT code (100 atoms): 225 s on 16 vCPUs (AMD EPYC).", "rev-vdW-DF2 single point on a slab in our DFT code, with a search for lower electronic states, 3 runs (100 to 131 atoms): 315 to 685 s each on 16 vCPUs (AMD EPYC, Intel Xeon).", "r²SCAN+rVV10 single point on a slab in our DFT code, with a search for lower electronic states, 2 runs (100 to 131 atoms): 824 to 836 s each on 16 vCPUs (Intel Xeon).", "optB88-vdW single point on a slab in our DFT code, with a search for lower electronic states, 2 runs (100 to 131 atoms): 289 to 394 s each on 16 vCPUs (AMD EPYC).", "RPBE single point on a slab in our DFT code, with a search for lower electronic states, 2 runs (100 to 131 atoms): 297 to 380 s each on 16 vCPUs (AMD EPYC).", "searches for saddles and their ends with a learned potential, and not DFT (131 atoms): 38 s on one shared H100.", "rev-vdW-DF2 relaxation of a held top in our DFT code, with the learned potential PET-MAD choosing the steps, 2 runs (131 atoms): 291 to 363 s each on 16 vCPUs (AMD EPYC).", "rev-vdW-DF2 force constants of an adsorbate by finite differences in our DFT code, 6 runs (131 atoms): 1,519 to 6,621 s each on 16 vCPUs (AMD EPYC, Intel Xeon)."]}